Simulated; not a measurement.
{"formula": "YAg5Zn7", "space_group": "Imm2", "property": "relaxed structure and formation energy", "method": {"name": "r²SCAN", "program": "dft", "known_error": "On alloys and other crystals with few anions or none in our tests, it missed measured formation enthalpies by 0.05 eV per atom and volumes by 1.5% on average. Its competing phases and elements may have used any of our builds. Put on one zero, their energies agreed within 0.13 meV per atom in nine of ten, but about one magnetic run in fifty ended in another state."}, "notes": ["The hull is built from a list of measured and predicted phases of these elements, in the same method. Most of those were relaxed by a learned potential and then loosely by DFT, which in a few left the potential's cell as it was.", "In our tests the cohesive energies of 22 transition metals missed by 0.4 eV per atom on average, and a compound carries its elements' errors in proportion.", "The states at the Fermi level are averaged over about 0.1 eV.", "A label such as Ag1 counts that element's sites, in the structure's order.", "The formation energy is relative to hcp Y (ferromagnetic in r²SCAN, unlike the real metal; the moments lower that metal by about 40 meV per Y atom), fcc Ag and hcp Zn.", "Our list of phases has no other structure of this formula, so none was compared."], "caution": "Some of these results are doubtful; see the notes after them.", "structure": {"cell": {"a": 5.487, "b": 9.01, "c": 8.961}, "sites": [["Y", "2a", 0, 0, 0], ["Ag", "2b", 0, 0.5, 0.3024], ["Ag", "8e", 0.247, 0.2635, 0.7592], ["Zn", "2a", 0, 0, 0.3628], ["Zn", "2a", 0, 0, 0.6524], ["Zn", "2b", 0, 0.5, 0.6756], ["Zn", "4d", 0, 0.2686, 0.5055], ["Zn", "4d", 0, 0.3556, 0.0171]], "relaxed_in": "r²SCAN", "before_relaxation": {"source": "a guess, made by putting other elements into a known structure and scaling its cell", "space_group": "Imm2", "cell": {"a": 5.233, "b": 9.32, "c": 9.212}, "sites": [["Y", "2a", 0, 0, 0], ["Ag", "2b", 0, 0.5, 0.2897], ["Ag", "8e", 0.2496, 0.2487, 0.7568], ["Zn", "2a", 0, 0, 0.3497], ["Zn", "2a", 0, 0, 0.6563], ["Zn", "2b", 0, 0.5, 0.7235], ["Zn", "4d", 0, 0.2933, 0.5051], ["Zn", "4d", 0, 0.3478, 0.0097]]}}, "values": {"formation_energy_eV_per_atom": -0.088, "energy_above_hull_meV_per_atom": 101, "cohesive_energy_eV_per_atom": 2.3, "band_gap_eV": 0.0, "states_at_fermi_level_per_eV_per_atom": 0.41, "unenhanced_sommerfeld_coefficient_mJ_per_K2_per_mol_of_atoms": 0.96, "density_g_per_cm3": 8.14, "volume_Å3_per_atom": 17.04, "magnetic_order": "none", "dimensions_of_bonding": 3, "is_polar": true, "nearest_neighbours_Å": {"Zn–Zn": 2.58, "Ag–Zn": 2.62, "Y–Zn": 3.12}, "neighbours": {"Y": "10 Zn at 3.12 to 3.45 Å and 10 Ag (2 at 3.27, 4 at 3.44 and 4 at 3.48 Å)", "Ag1": "7 Zn at 2.77 to 3.34 Å, 4 Ag at 2.78 Å and 2 Y at 3.27 Å", "Ag2": "7 Zn at 2.62 to 2.90 Å, 3 Ag (1 at 2.71 and 2 at 2.78 Å) and 2 Y at 3.44 and 3.48 Å [icosahedron]", "Zn1": "9 Zn (3 at 2.60 to 2.74 and 6 at 3.22 to 3.34 Å), 4 Ag at 2.71 Å and 1 Y at 3.25 Å", "Zn2": "7 Zn (1 at 2.60, 2 at 2.75 and 4 at 3.27 Å), 6 Ag (4 at 2.90 and 2 at 3.05 Å) and 1 Y at 3.12 Å", "Zn3": "6 Zn (2 at 2.58, 2 at 3.22 and 2 at 3.33 Å), 5 Ag (4 at 2.63 and 1 at 3.34 Å) and 2 Y at 3.16 Å", "Zn4": "5 Zn at 2.58 to 2.96 Å, 5 Ag (2 at 2.62, 2 at 2.65 and 1 at 2.77 Å) and 2 Y at 3.45 Å [distorted icosahedron]", "Zn5": "8 Zn (1 at 2.60 and 7 at 2.96 to 3.34 Å), 5 Ag (2 at 2.79, 2 at 2.80 and 1 at 2.87 Å) and 1 Y at 3.21 Å"}, "lowest_mixture_of_other_formulas": [{"formula": "Y2Ag2Zn15", "space_group": "R-3m", "share_of_atoms": 0.67, "formation_energy_eV_per_atom": -0.268, "structure_is_from": "Alexandria"}, {"formula": "Ag", "share_of_atoms": 0.301}, {"formula": "Y2Ag4Zn3", "space_group": "Fmmm", "share_of_atoms": 0.029, "formation_energy_eV_per_atom": -0.333, "structure_is_from": "Alexandria"}], "energy_above_that_mixture_meV_per_atom": 101}, "notes_on_the_results": {"notes": ["DFT reaches this structure both by itself and after a learned potential has taken the relaxation's first steps. No distortion of lower symmetry was looked for, except any that an order of spins or orbitals brings, so the crystal may be unstable against one.", "The crystal's relaxation moved far from the starting structure.", "No lower state came from starting with parallel spins."]}, "run_times": {"relaxation_and_ground_state": ["The learned potential PET-MAD, first guess at the structure, which DFT may not use (13 atoms): 12 s on 4 vCPUs (Intel Xeon).", "r²SCAN single point, 5 runs (13 atoms): from 28 s (160 k-points, light settings) to 64 s (160 k-points, spin-polarised, light settings) on 4 vCPUs (Intel Xeon), summing to 4.0 min.", "r²SCAN single point (13 atoms, 384 k-points): 15 s on 16 vCPUs (Intel Xeon).", "r²SCAN relaxation, 2 runs (13 atoms): 22 s (180 k-points, 6 steps) and 22 s (384 k-points, 5 steps) on 16 vCPUs (AMD EPYC).", "r²SCAN relaxation (13 atoms, 75 k-points, 6 steps): 42 s on 4 vCPUs (Intel Xeon).", "r²SCAN single point with band energies (13 atoms, 180 k-points, bands at 195 k-points): 23 s on 16 vCPUs (AMD EPYC).", "Together these used 41 vCPU-minutes."]}}